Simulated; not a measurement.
{"formula": "NaTeI4", "space_group": "I-4m2", "property": "Bader charges", "method": {"name": "r²SCAN+rVV10, with Bader's analysis of the density", "program": "our DFT code", "known_error": "In our tests on over 100 crystals, our DFT code's and VASP's mean charges of an element differed by 0.01 e in the median, and by about 0.3 e at most, in perchlorates, where our DFT code's match a calculation with all the electrons."}, "notes": ["Sites are numbered by element in the order of the structure's list, and are given only where an element's atoms differ by 0.05 e or more.", "A Bader charge is not an oxidation state: in a salt it's usually smaller, and in an alloy it also counts how the atoms share the space.", "Our own script averages the atoms' charges, and gives any maximum of the density on a bond between two like atoms of a non-metal or metalloid to those atoms.", "Electrons between the atoms, as in an electride, count as an atom's unless the density has a maximum there.", "The values leave out spin–orbit coupling."], "caution": "The crystal's structure or ground state is in some doubt; see the notes after the results.", "structure": {"cell": {"a": 6.169, "c": 12.284}, "sites": [["Na", "2a", 0, 0, 0], ["Te", "2c", 0, 0.5, 0.25], ["I", "4e", 0, 0, 0.2551], ["I", "4f", 0, 0.5, 0.0106]], "relaxed_in": "r²SCAN+rVV10", "starting_structure": "a calculated one from the Alexandria database"}, "values": {"mean_charges_e": {"Na": 0.85, "Te": 0.6, "I": -0.36}, "charges_of_unlike_sites_e": {"I1": -0.29, "I2": -0.44}, "mean_basin_volumes_Å3": {"Na": 9.5, "Te": 26.7, "I": 48.9}}, "ground_state": {"method": "r²SCAN+rVV10", "program": "our DFT code", "energy_above_hull_meV_per_atom": 36, "magnetic_order": "none"}, "notes_on_the_results": {"notes": ["The remaining notes are on the crystal's structure and ground state.", "In our runs, under 1% of the halogen-rich crystals that began from a measured structure were metals without moments. So the real crystal may distort, split its valences or take moments, and have a gap, though HSE06 seldom opened one in such a metal's own structure."]}, "run_times": {"this_property": ["Our DFT code, r²SCAN+rVV10 single point with Bader charges (6 atoms, 392 k-points): 58 s on 4 vCPUs (Intel Xeon)."]}}